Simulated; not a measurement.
{"formula": "RuIr6Zn", "space_group": "P4/mmm", "property": "electric field gradients and quadrupole couplings", "method": {"name": "r²SCAN", "program": "dft", "known_error": "These runs use's own PAW data, which differ from the ground state's."}, "notes": ["The gradients are for atoms at rest. Vzz is the tensor's principal value of largest size. A coupling is the size of eQVzz/h, for the isotope's tabulated quadrupole moment Q (Stone, IAEA, INDC(NDS)-0833, 2021). A site's number counts its element's sites in the structure's order.", "Spin–orbit coupling is left out, which can move the gradients at and beside Ir. In our tests it moved some heavy elements' by next to nothing, and Bi's in Bi₂Se₃ by over half."], "caution": "Some of these results are doubtful; see the notes after them.", "values": {"sites": {"Ru": {"Vzz_1e21_V_per_m2": -0.9, "asymmetry": 0.0, "isotope": "101Ru", "quadrupole_coupling_size_MHz": 10.0, "highest_NQR_line_MHz": 3.01}, "Ir1": {"Vzz_1e21_V_per_m2": -3.87, "asymmetry": 0.0, "Vzz_axis": "along c", "isotope": "191Ir", "quadrupole_coupling_size_MHz": 76.4, "highest_NQR_line_MHz": 38.2}, "Ir2": {"Vzz_1e21_V_per_m2": -9.22, "asymmetry": 0.0, "Vzz_axis": "along c", "isotope": "191Ir", "quadrupole_coupling_size_MHz": 182, "highest_NQR_line_MHz": 90.9}, "Ir3": {"Vzz_1e21_V_per_m2": -8.04, "asymmetry": 0.13, "Vzz_axis": "at right angles to c", "isotope": "191Ir", "quadrupole_coupling_size_MHz": 159, "highest_NQR_line_MHz": 79.5}, "Zn": {"Vzz_1e21_V_per_m2": 1.32, "asymmetry": 0.0, "isotope": "67Zn", "quadrupole_coupling_size_MHz": 3.9, "highest_NQR_line_MHz": 1.17}}}, "structure": {"cell": {"a": 3.83, "c": 7.66}, "sites": [["Ru", "1a", 0, 0, 0], ["Ir", "1c", 0.5, 0.5, 0], ["Ir", "1d", 0.5, 0.5, 0.5], ["Ir", "4i", 0, 0.5, 0.2455], ["Zn", "1b", 0, 0, 0.5]], "relaxed_in": "r²SCAN", "starting_structure": "a calculated one from the Alexandria database"}, "ground_state": {"method": "r²SCAN", "program": "dft", "energy_above_hull_meV_per_atom": 35, "magnetic_order": "none"}, "notes_on_the_results": {"notes": ["By Löwdin's projections in the DFT code, Ir1's d orbitals hold 7.86 electrons, and dxy + dx²−y² − (dxz + dyz)/2 − dz² is −0.01, with z along the axis of Vzz; Ir2's d orbitals hold 8.04 electrons, and dxy + dx²−y² − (dxz + dyz)/2 − dz² is +0.14, with z along the axis of Vzz; Ir3's d orbitals hold 7.93 electrons, and dxy + dx²−y² − (dxz + dyz)/2 − dz² is +0.05, with z along the axis of Vzz. These counts move charge from anions to cations, so they compare only between sites with like neighbours, and to about 0.03 electron. A positive imbalance makes Vzz more positive, but uneven p orbitals, which aren't counted, often outweigh it.", "The gradient at Ir1, Ir2 and Ir3 is less sure than the known error says.", "At Ru and Zn, a coarser mesh of k-points may change the gradient by up to a quarter, or by 0.04 × 10²¹ V/m² where it is small."]}, "run_times": {"this_property": ["r²SCAN single point with electric field gradients (8 atoms, 3,388 k-points): 39 s on 4 vCPUs (Intel Xeon).", "r²SCAN single point with electric field gradients on a coarser k-mesh as a check (8 atoms, 1,690 k-points): 64 s on 4 vCPUs (Intel Xeon).", "r²SCAN single point (8 atoms, 810 k-points): 26 s on 4 vCPUs (AMD EPYC).", "Together these used 8.6 vCPU-minutes."]}}